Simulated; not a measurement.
{"formula": "CsCr(CO3)2", "space_group": "R-3", "property": "lattice thermal conductivity", "of": {"temperature_K": 300}, "method": {"name": "the phonons' Boltzmann equation with three-phonon, four-phonon and isotope scattering but none by spins, and wave-like tunnelling between branches, on forces from r²SCAN+U", "program": "The DFT code, phono3py 4.13 and FourPhonon 1.3, with our own scripts for the force constants", "known_error": "In our test of r²SCAN near 300 K on 44 crystals that are bonded in three dimensions, it lay typically 13% above single crystals' measured values and 50% above polycrystals', and one in ten was off by a factor of 2. None of those was a metal or a magnet, or held hydrogen."}, "notes": ["The crystal is taken as perfectly ordered, and any mixing of its elements on one kind of site, as in a solid solution, would usually lower the conductivity, and greatly if their masses differ widely.", "The conductivity is a mean over directions, for the perfect lattice as it is at 0 K, whether or not that survives to this temperature.", "The force constants were fitted to the forces in 142 randomly displaced supercells, with Born charges found by perturbation theory with PBEsol+U, on the crystal as relaxed in that, with a U of 2.8 eV on Cr.", "The forces are those of the ferromagnetic state that was calculated, at 0 K. Heat that the spins carry is left out, and so is their scattering of phonons. That scattering would lower the lattice's part, above all where the spins are disordered. In our test at 300 K, MnF₂, MnO and MnTe, and NiO and Fe₂O₃ with a U, came out at 0.7 to 1.4 times their measured conductivities, but Cr₂O₃ at 3.4 times.", "The strongest bonds set the cubic forces' share, which says little of a loosely held atom.", "The carriers' medians are weighted by the heat that each mode carries, and that of the free path needn't be the product of the other two. These medians follow whichever modes still carry the heat, so more scattering can raise them.", "The carriers' speed along a direction is only its part that way, and the figures that name no direction are of the mean.", "Branches are counted from the lowest at each wavevector.", "The phonons' mesh has 1,089 wavevectors, and a listed mode's share of the heat is that of all its equivalent wavevectors together. The modes nearest Γ also stand for the longer waves that the mesh misses, so their shares, and those of the lowest frequencies, depend on the mesh.", "Tunnelling between branches is in the conductivity, and is left out of the shares of the heat and of the medians.", "The heat capacity and the diffusivity too are the vibrations' alone.", "Wavevectors q are in the reciprocal axes of the conventional cell.", "The remaining notes are on the crystal's structure and ground state.", "In our tests on oxides, the gap in r²SCAN with a U missed measured ones by 0.5 eV on average, and was about as often too wide as too narrow.", "r²SCAN+U can choose the wrong magnetic order, or give one to a crystal that really has none."], "caution": "The crystal's structure or ground state is in some doubt; see the notes after the results.", "values": {"conductivity_W_per_m_K": 3.3, "conductivity_by_axis_W_per_m_K": {"a": 4.2, "b": 4.2, "c": 1.6}, "isotopically_pure_conductivity_W_per_m_K": 3.3, "conductivity_in_100_nm_grains_W_per_m_K": 2.7, "conductivity_by_axis_within_one_100_nm_grain_W_per_m_K": {"a": 3.5, "b": 3.5, "c": 1.0}, "frequency_below_which_heat_is_carried_in_100_nm_grains_cm-1": {"50%": 100, "90%": 252}, "percent_of_heat_by_the_lowest_three_branches_in_100_nm_grains": 37, "lattice_thermal_diffusivity_mm2_per_s": 1.8, "isochoric_heat_capacity_MJ_per_m3_K": 1.87, "heat_carriers": {"median_free_path_nm": 13, "median_speed_km_per_s": 2.7, "median_lifetime_ps": 5.5, "percent_of_heat_capacity_that_carries_half_the_heat": 2.3}, "heat_carriers_along_the_best_direction": {"median_speed_km_per_s": 2.3, "median_lifetime_ps": 3.7, "percent_of_heat_capacity_that_carries_half_the_heat": 1.6}, "heat_carriers_along_the_worst_direction": {"median_speed_km_per_s": 2.1, "median_lifetime_ps": 16, "percent_of_heat_capacity_that_carries_half_the_heat": 0.17}, "frequency_below_which_heat_is_carried_cm-1": {"50%": 76, "90%": 223}, "percent_of_heat_by_frequency_cm-1": {"0 to 50": 36, "50 to 100": 21, "100 to 150": 22, "150 to 200": 7, "200 to 250": 5, "250 to 300": 3, "over 300": 5}, "percent_of_heat_by_branch": {"1": 14, "2": 16, "3": 16, "4": 7, "5": 18, "6": 12, "7 to 30": 16}, "modes_that_carry_the_most_heat": [{"branch": 3, "at": "q = (1/11, 0, 0)", "equivalent_wavevectors": 6, "frequency_cm-1": 40, "speed_km_per_s": 4.1, "lifetime_ps": 19, "percent_of_heat": 3.4}, {"branch": 3, "at": "q = (0, 0, 1/3)", "equivalent_wavevectors": 2, "frequency_cm-1": 23, "speed_km_per_s": 4.3, "lifetime_ps": 57, "percent_of_heat": 2.8}, {"branch": 2, "at": "q = (1/11, 0, 1/3)", "equivalent_wavevectors": 6, "frequency_cm-1": 26, "speed_km_per_s": 3.0, "lifetime_ps": 38, "percent_of_heat": 2.8}, {"branch": 2, "at": "q = (1/11, 0, 0)", "equivalent_wavevectors": 6, "frequency_cm-1": 26, "speed_km_per_s": 3.2, "lifetime_ps": 25, "percent_of_heat": 2.8}, {"branch": 2, "at": "q = (0, 1/11, 1/3)", "equivalent_wavevectors": 6, "frequency_cm-1": 30, "speed_km_per_s": 3.2, "lifetime_ps": 26, "percent_of_heat": 2.3}, {"branch": 1, "at": "q = (1/11, 0, 0)", "equivalent_wavevectors": 6, "frequency_cm-1": 15, "speed_km_per_s": 2.2, "lifetime_ps": 33, "percent_of_heat": 1.8}, {"branch": 1, "at": "q = (1/11, 0, 1/3)", "equivalent_wavevectors": 6, "frequency_cm-1": 22, "speed_km_per_s": 2.7, "lifetime_ps": 24, "percent_of_heat": 1.5}, {"branch": 3, "at": "q = (0, 1/11, 1/3)", "equivalent_wavevectors": 6, "frequency_cm-1": 42, "speed_km_per_s": 3.6, "lifetime_ps": 13, "percent_of_heat": 1.5}], "heat_capacity_weighted_anharmonic_linewidth_percent_of_frequency": 2.1, "cubic_forces_at_classical_thermal_displacements_percent_of_harmonic": 13, "four_phonon_percent_of_heat_carrying_phonons_scattering": 14, "tunnelling_percent_of_conductivity": 5}, "structure": {"cell": {"a": 4.803, "c": 20.67}, "sites": [["Cs", "3a", 0, 0, 0], ["Cr", "3b", 0, 0, 0.5], ["C", "6c", 0, 0, 0.2193], ["O", "18f", 0.0442, 0.4286, 0.8882]], "relaxed_in": "r²SCAN+U (U = 1 eV on Cr)", "starting_structure": "a calculated one, made by putting other elements into a structure from the Materials Project or the Crystallography Open Database and relaxing it with the learned potential PET-OMat"}, "ground_state": {"method": "r²SCAN+U", "program": "dft", "energy_above_hull_meV_per_atom": 0, "magnetic_order": "ferromagnetic", "kind_of_order_is_decided_in_this_method": false}, "notes_on_the_results": {"notes": ["The conductivity would be 19% higher without four-phonon scattering, and 3% lower in the relaxation-time approximation.", "Our own correction for the longest sound waves, which phono3py's mesh samples poorly, gives 8% of the conductivity.", "The grains' walls are taken to scatter every phonon. The conductivity in grains includes 0.16 W/(m K) of tunnelling, which was calculated again with the walls' scattering added to the modes' widths. The values by axis within one grain include tunnelling.", "Tunnelling isn't calculated again for the mean values without four-phonon scattering and with one isotope of each element, but is held at 0.16 W/(m K).", "By the fitted force constants, the lowest optical mode at Γ is 66 cm⁻¹, moving the atoms mostly perpendicular to c, with 56% of its kinetic energy on Cs, 26% on O and 13% on Cr; and the lowest mode of the waves that double the cell, at q = (0, 0, 3/2), is 45 cm⁻¹, moving the atoms mostly perpendicular to c, with 56% of its kinetic energy on O, 30% on Cr and 14% on C. A mode can be low because its atoms are heavy, so these shares needn't show which atom is held most loosely.", "A separate calculation of its harmonic spectrum, by frozen waves, found no imaginary mode at its own wavevectors.", "The remaining notes are on the crystal's structure and ground state.", "The magnetic order is undecided, since the lowest states are too close to rank with confidence."]}, "run_times": {"this_property": ["Drawing of randomly displaced supercells: 2 s on 4 vCPUs (Intel Xeon).", "r²SCAN+U single point, 112 runs (spin-polarised): from 5 s (30 atoms, 12 k-points) to 29 s (50 atoms, 2×2×2 k-mesh) on 16 vCPUs, summing to 18 min.", "r²SCAN+U single point, 34 runs (spin-polarised): from 14 s (30 atoms, 6 k-points) to 51 s (40 atoms, 6 k-points) on 4 vCPUs (Intel Xeon), summing to 18 min.", "PBEsol+U single point, 2 runs (10 atoms, spin-polarised): 5 s (81 k-points) and 14 s (320 k-points) on 4 vCPUs (Intel Xeon).", "PBEsol+U relaxation (10 atoms, 81 k-points, spin-polarised, 6 steps): 10 s on 4 vCPUs (Intel Xeon).", "PBEsol+U single point with band energies (10 atoms, 320 k-points, bands at 69 k-points, spin-polarised): 7 s on 16 vCPUs (Intel Xeon).", "PBEsol+U single point with band energies, 2 runs (10 atoms, 320 k-points, spin-polarised): 14 s (bands at 19 k-points) and 15 s (bands at 40 k-points) on 4 vCPUs (Intel Xeon).", "PBEsol+U DFPT permittivity and Born charges with their ground state (10 atoms, 108 k-points, further k-points of its own for the field's response, spin-polarised): 13 s on 16 vCPUs (Intel Xeon).", "phono3py and FourPhonon, phonon Boltzmann transport with three-phonon scattering and randomly sampled four-phonon processes, after a fit of force constants to given forces (10 atoms, 1,089 three-phonon q-points): 6.0 min on 16 vCPUs (AMD EPYC).", "Together these used 7.7 vCPU-hours."]}}